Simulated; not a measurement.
{"formula": "TlTbCdCl6", "space_group": "P-31c", "property": "effective masses", "method": {"name": "r²SCAN+rVV10 without spin–orbit coupling or phonons, as the bare bands' conductivity masses, averaged over each edge's carriers at 300 K", "program": "Our DFT code and BoltzTraP2 26.3.1", "known_error": "We have no test with 4f electrons in the core, and in our tests against HSE06 with spin–orbit coupling, r²SCAN's mean masses were 8% off for the electrons of 12 semiconductors and 13% off for the holes of nine, which were mostly too light."}, "notes": ["A carrier's mass is the harmonic mean over directions.", "The distance to the next band is the least at one k-point, among the states within 0.1 eV of the edge.", "Spin–orbit coupling on its heavy atoms can change the masses markedly.", "Real 4f levels, which are left out, can lie within the gap, and then take the place of a band edge.", "The remaining notes are on the crystal's structure and ground state.", "Tb is calculated as trivalent, with its 4f electrons held in the core, so their moment and levels are left out. Its PAW file is pslibrary's, regenerated with an added f projector that was set by agreement with VASP.", "The gap in r²SCAN+rVV10 is usually too narrow, but the 4f levels that are left out, above all Pr's and Tb's, can really lie inside a wide gap, and make the real one narrower still.", "The ground state's values with spin–orbit coupling are our DFT code's without it, plus the changes that VASP finds in r²SCAN, since our DFT code can't add it with our PAW files that hold 4f electrons in the core."], "values": {"electron_mass_mₑ": 0.79, "electron_masses_by_direction_mₑ": {"in the ab plane": 0.63, "along c": 1.6}, "electron_density_of_states_mass_mₑ": 0.8, "effective_density_of_conduction_states_at_300_K_per_cm3": 1.8e+19, "conduction_bottom_at": "Γ", "distance_to_the_next_conduction_band_eV": 0.08, "hole_mass_mₑ": 1.4, "hole_masses_by_direction_mₑ": {"in the ab plane": 1.9, "along c": 0.89}, "hole_density_of_states_mass_mₑ": 2.2, "effective_density_of_valence_states_at_300_K_per_cm3": 8.2e+19, "valence_top_at": "Γ", "distance_to_the_next_valence_band_eV": 0.33}, "structure": {"cell": {"a": 6.886, "c": 13.295}, "sites": [["Tl", "2b", 0, 0, 0], ["Tb", "2c", "1/3", "2/3", 0.25], ["Cd", "2d", "2/3", "1/3", 0.25], ["Cl", "12i", -0.0024, 0.3754, 0.1355]], "relaxed_in": "r²SCAN+rVV10", "starting_structure": "a calculated one from the Alexandria database"}, "ground_state": {"method": "r²SCAN+rVV10", "program": "our DFT code", "energy_above_hull_meV_per_atom": 44, "magnetic_order_without_4f_moments": "none"}, "run_times": {"this_property": ["Our DFT code, r²SCAN+rVV10 single point with band energies, 6 runs (18 atoms, 32 k-points): from 13 s (bands at 24 k-points) to 60 s (bands at 135 k-points) on 16 vCPUs, summing to 3.8 min.", "BoltzTraP2, band interpolation and Boltzmann transport (18 atoms, 4 bands, 250 irreducible k-points): 13 s on 4 vCPUs (AMD EPYC).", "Together these used 62 vCPU-minutes."]}}